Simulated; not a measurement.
{"formula": "C16H16Cl2N4O6", "space_group": "P-1", "property": "Bader charges", "method": {"name": "r²SCAN+rVV10, with Bader's analysis of the density", "program": "our DFT code", "known_error": "In our tests on over 100 crystals, our DFT code's and VASP's mean charges of an element differed by 0.01 e in the median, and by about 0.3 e at most, in perchlorates, where our DFT code's match a calculation with all the electrons."}, "notes": ["Sites are numbered by element in the order of the structure's list, and are given only where an element's atoms differ by 0.05 e or more.", "A Bader charge is not an oxidation state: in a salt it's usually smaller, and in an alloy it also counts how the atoms share the space.", "Our own script averages the atoms' charges, and gives any maximum of the density on a bond between two like atoms of a non-metal or metalloid to those atoms.", "The remaining notes are on the crystal's structure and ground state.", "In a crystal of molecules, the gap in r²SCAN+rVV10 was typically 35 to 45% narrower than by G₀W₀ in our tests."], "values": {"mean_charges_e": {"C": 0.51, "H": 0.37, "O": -1.24, "N": -1.29, "Cl": -0.75}, "charges_of_unlike_sites_e": {"C1": 0.63, "C2": 0.52, "C3": 0.62, "C4": 0.03, "C5": -0.01, "C6": 0.5, "C7": 0.05, "C8": 1.74, "H1": 0.61, "H2": 0.14, "H3": 0.61, "H4": 0.51, "H5": 0.13, "H6": 0.17, "H7": 0.12, "H8": 0.67, "N1": -1.22, "N2": -1.36}, "mean_basin_volumes_Å3": {"C": 9.1, "H": 3.9, "O": 17.9, "N": 14.3, "Cl": 34.4}}, "structure": {"cell": {"a": 6.676, "b": 8.557, "c": 8.869, "alpha": 64.2, "beta": 84.25, "gamma": 89.13}, "sites": [["C", "2i", 0.0906, 0.0908, 0.3438], ["C", "2i", 0.1797, 0.1957, 0.1689], ["C", "2i", 0.1787, 0.9443, 0.4628], ["C", "2i", 0.1972, 0.3748, 0.0985], ["C", "2i", 0.2836, 0.4649, 0.933], ["C", "2i", 0.3212, 0.196, 0.9146], ["C", "2i", 0.3485, 0.3743, 0.8411], ["C", "2i", 0.3876, 0.8911, 0.4289], ["H", "2i", 0.1095, 0.3244, 0.5917], ["H", "2i", 0.1457, 0.4422, 0.1732], ["H", "2i", 0.1918, 0.4786, 0.4197], ["H", "2i", 0.215, -0.0214, 0.1252], ["H", "2i", 0.2978, 0.6056, 0.8752], ["H", "2i", 0.3598, 0.1161, 0.8494], ["H", "2i", 0.4139, 0.4401, 0.7122], ["H", "2i", 0.4269, 0.2931, 0.4917], ["O", "2i", 0.2113, 0.3566, 0.4947], ["O", "2i", 0.4265, 0.7321, 0.532], ["O", "2i", 0.4922, 0.007, 0.6823], ["N", "2i", 0.086, 0.8555, 0.6164], ["N", "2i", 0.2393, 0.1133, 0.0737], ["Cl", "2i", 0.1411, 0.7274, 0.2179]], "relaxed_in": "r²SCAN+rVV10", "starting_structure": "a measured one from the Crystallography Open Database"}, "ground_state": {"method": "r²SCAN+rVV10", "program": "our DFT code", "energy_above_hull_meV_per_atom": 218, "magnetic_order": "none"}, "notes_on_the_results": {"notes": ["The basins leave out 3% of the cell, where the density is under 0.001 electrons per bohr³.", "The remaining notes are on the crystal's structure and ground state.", "Its volume ends 5% smaller than in the measured structure from which it began. The calculation leaves out thermal and zero-point expansion."]}, "run_times": {"this_property": ["Our DFT code, r²SCAN+rVV10 single point with Bader charges (44 atoms, 96 k-points): 30 s on 16 vCPUs (AMD EPYC)."]}}